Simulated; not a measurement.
{"formula": "LiAg2PS4", "space_group": "I-42m", "property": "point defect", "of": {"defect": "interstitial H"}, "method": {"name": "DD-RSH-CAM supercell at one k-point, with the atoms held where r²SCAN left them after a search in PBEsol, and corrected for its size", "program": "VASP 6.6.1, with our DFT code for the band gap and the permittivities, and pydefect 0.10.1 for the correction"}, "notes": ["Charges from +1 to −1 were calculated, in a supercell of 48 atoms whose images lie 10.4 Å apart. There, at one mean-value k-point, away from Γ, VASP relaxed twelve defect structures with PBEsol, and then, with r²SCAN, the best at each charge that the defect held. A relaxation stops, often at its first step in the second functional, once it is predicted to gain under 4 meV more in the first or 8 meV in the second, and that gain is counted. One that runs out of steps may have up to 50 meV left. The size correction (after Kumagai and Oba) uses a static permittivity of 8.2 to 8.6 by axis.", "VASP then ran DD-RSH-CAM on four of the defect's structures and on the perfect cell, with the atoms held. Those are the states that were stable in r²SCAN or might become so, and the hybrid hasn't tested any other charge. The valence-band top is the perfect cell's highest level, moved by r²SCAN's step from its k-point to the true top, and the gap of 3.4 eV is DD-RSH-CAM's by our DFT code. DD-RSH-CAM's share of exact exchange falls from 100% at short range to 18% at long range, which is the inverse of the crystal's electronic permittivity, and is half way between at 0.4 Å.", "Only its likeliest places were calculated, so a lower one may have been missed. Only the nearest neighbours are listed, so longer bonds may be left out.", "The remaining notes are on the crystal's structure and ground state.", "r²SCAN puts Cu's and Ag's filled d levels too high, so such a compound's gap is typically 0.6 to 1.1 eV too narrow, and can close."], "structure": {"cell": {"a": 5.605, "c": 10.832}, "sites": [["Li", "2a", 0, 0, 0], ["Ag", "4d", 0, 0.5, 0.25], ["P", "2b", 0, 0, 0.5], ["S", "8i", 0.2147, 0.2147, 0.393]], "relaxed_in": "r²SCAN", "starting_structure": "a calculated one from the Open Quantum Materials Database"}, "values": {"host_band_gap_eV": 3.38, "stable_charges": [1, -1], "transition_levels": [{"charges": "+1/-1", "above_valence_band_eV": 1.8, "below_conduction_band_eV": 1.58}]}, "ground_state": {"method": "r²SCAN", "program": "our DFT code", "energy_above_hull_meV_per_atom": 22, "magnetic_order": "none"}, "notes_on_the_results": {"notes": ["As the Fermi level rises through the gap, the defect's charge goes from +1 to −1. (+1/−1) lies 1.80 eV above the valence-band top and 1.58 eV below the conduction-band bottom. It takes more than one electron at once (negative U), and there the charge 0 lies 0.43 eV higher.", "Counting from the valence-band top, the study from r²SCAN's energies, in HSE06's gap of 2.8 eV, has (+1/−1) at 1.36 eV. That puts (+1/−1) 1.40 eV below HSE06's conduction-band bottom.", "At a charge of +1, it has 1 S at 1.37 Å, and one Ag atom has moved 0.8 Å away from it. At a charge of −1, it has 1 S at 1.36 Å, and one S atom has moved 1.1 Å towards it."], "on_the_method": {"known_error": "This sort of defect wasn't checked systematically, but donors' levels deeper than 0.1 eV were 0.4 eV from measured ones on average, and anion vacancies' 0.2 eV."}}, "run_times": {"this_property": ["Our DFT code, r²SCAN DFPT permittivity and Born charges with their ground state (8 atoms, 5×5×5 k-mesh, further k-points of its own for the field's response): 13 s on 16 vCPUs (Intel Xeon).", "Our DFT code, RPA@r²SCAN dielectric matrix at one q-point with its ground state (8 atoms, 4 k-points, 710 empty bands, 150 eV screening cutoff): 8 s on 16 vCPUs (Intel Xeon).", "Our DFT code, DD-RSH-CAM single point (8 atoms, 75 k-points): 25 s on 16 vCPUs (Intel Xeon).", "Our DFT code, DD-RSH-CAM's screened stand-in single point with band energies (8 atoms, 75 k-points, bands at 3 k-points): 30 s on 16 vCPUs (AMD EPYC).", "Our DFT code, r²SCAN single point (8 atoms, 75 k-points): 4 s on 4 vCPUs (AMD EPYC).", "Our DFT code, HSE06 single point with band energies (8 atoms, 75 k-points, bands at 3 k-points): 31 s on 16 vCPUs (AMD EPYC).", "Our DFT code, r²SCAN single point with band energies (8 atoms, 5×5×5 k-mesh, bands at 4 k-points): 5 s on 4 vCPUs (AMD EPYC).", "Our DFT code, r²SCAN DFPT Γ-point phonons, permittivity and Born charges with their ground state (8 atoms, 5×5×5 k-mesh, further k-points of its own for the field's response): 17 s on 16 vCPUs (AMD EPYC).", "pydefect, finite-size charge corrections, 17 runs: 1 to 3 s each on 4 vCPUs (AMD EPYC), summing to 38 s.", "Its runs, timed or not, include those on the perfect crystal, and the semilocal search for the defect's structures."]}}